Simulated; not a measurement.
{"series": "Ru in place of Al at the grain boundaries of RuAl (CsCl type)", "what_changes": "the boundary", "about": "These values are gathered from the members' own records, and the series may have further members that aren't given here. A pair of members is compared in the methods that have both. The methods disagree on it if two put it in opposite orders, each by more than any stated margin, and it's otherwise too close to tell if one is within that margin. Signs are counted likewise. A percentage is null where the mean size is within the margin. Agreement between methods doesn't show that they're right.", "quantities": [{"quantity": "segregation energy, in eV: the guest's lowest form at the boundary less its lowest in the bulk, so negative where it's bound", "methods_and_checks": ["r²SCAN relaxations, from a learned potential's search, with the other methods as single points on those structures, scaled to their own lattices. They're at 0 K, with one guest in a small periodic cell. A guest is kept to its named sort of site, in the bulk too, though it may prefer another. In our tests on 6 cases in conducting compounds, twice the area moved the lowest segregation energy by 0.03 eV on average (3% of the mean size, and at most 0.05 eV), and the change in the work of separation by 0.02 eV on average (2% of the mean size, and at most 0.03 eV). Harder searches on other potentials found a form over 0.05 eV lower, in the bulk or at the boundary, in 1 of 20 random cases, and on the faces in 1 of 20. The wider cells were of NiAl, RuAl and TiN, the searches were in those, ZrN and TaN, and neither had a silicide or an antisite. Too few measurements could be compared to pass or fail our segregation energies in conducting compounds. Against the only one, a loosely measured free energy in NiAl, r²SCAN bound the guest too strongly, by 438% of the measured size."], "members": [{"member": "Σ3 (112)[1-10] symmetric tilt boundary", "note": "In r²SCAN, at the boundary, the cell without the guest is magnetic, which may be an artefact.", "r²SCAN": -0.98, "PBEsol": -1.27, "RPBE": -1.08}, {"member": "Σ5 (210)[001] symmetric tilt boundary", "r²SCAN": -0.53, "PBEsol": -0.83, "RPBE": -0.65}, {"member": "Σ5 (310)[001] symmetric tilt boundary", "r²SCAN": -0.43, "PBEsol": -0.72, "RPBE": -0.65}, {"member": "Σ7 (321)[-111] symmetric tilt boundary", "r²SCAN": -0.3, "PBEsol": -0.67, "RPBE": -0.52}, {"member": "Σ3 (111)[1-10] symmetric tilt boundary", "r²SCAN": -0.34, "PBEsol": -0.65, "RPBE": -0.52}, {"member": "Σ9 (221)[1-10] symmetric tilt boundary", "r²SCAN": -0.22, "PBEsol": -0.55, "RPBE": -0.44}], "agreement": {"margin": 0.05, "all methods": {"on_each_member's_sign": {"agree": 6, "disagree": 0}, "on_each_pair's_order": {"agree": 12, "disagree": 0, "too_close_to_tell": 3}}, "PBEsol against r²SCAN": {"on_each_member's_sign": {"agree": 6, "disagree": 0}, "on_each_pair's_order": {"agree": 13, "disagree": 0, "too_close_to_tell": 2}, "mean_difference": -0.315, "mean_absolute_difference_as_percent_of_the_mean_size": 67.5, "mean_absolute_difference_in_changes_between_members_as_percent_of_their_mean_size": 11.6}, "RPBE against r²SCAN": {"on_each_member's_sign": {"agree": 6, "disagree": 0}, "on_each_pair's_order": {"agree": 13, "disagree": 0, "too_close_to_tell": 2}, "mean_difference": -0.177, "mean_absolute_difference_as_percent_of_the_mean_size": 37.9, "mean_absolute_difference_in_changes_between_members_as_percent_of_their_mean_size": 20.5}}}, {"quantity": "change in the ideal work of separation, in eV for each guest, when the boundary is parted into two free faces, with the guest in its lowest form on or just under either face", "methods_and_checks": ["r²SCAN relaxations, from a learned potential's search, with the other methods as single points on those structures, scaled to their own lattices. They're at 0 K, with one guest in a small periodic cell. A guest is kept to its named sort of site, in the bulk too, though it may prefer another. In our tests on 6 cases in conducting compounds, twice the area moved the lowest segregation energy by 0.03 eV on average (3% of the mean size, and at most 0.05 eV), and the change in the work of separation by 0.02 eV on average (2% of the mean size, and at most 0.03 eV). Harder searches on other potentials found a form over 0.05 eV lower, in the bulk or at the boundary, in 1 of 20 random cases, and on the faces in 1 of 20. The wider cells were of NiAl, RuAl and TiN, the searches were in those, ZrN and TaN, and neither had a silicide or an antisite. Too few measurements could be compared to pass or fail our changes to cohesion in conducting compounds. r²SCAN had the right sign for 0 of 2 guests that mechanical tests find to strengthen NiAl's boundaries, or for 2 of 2 with the guest left where the cut finds it. No other compound was checked."], "members": [{"member": "Σ3 (112)[1-10] symmetric tilt boundary", "note": "In r²SCAN, at the boundary, the cell without the guest is magnetic, which may be an artefact. In r²SCAN, on the faces, the cell without the guest is magnetic, which may be an artefact.", "r²SCAN": 0.77, "PBEsol": 0.72, "RPBE": 0.63}, {"member": "Σ5 (210)[001] symmetric tilt boundary", "note": "In r²SCAN, on the faces, the cell without the guest is magnetic, which may be an artefact.", "r²SCAN": 0.53, "PBEsol": 0.81, "RPBE": 0.65}, {"member": "Σ5 (310)[001] symmetric tilt boundary", "note": "In r²SCAN, PBEsol and RPBE, on the faces, the cell without the guest is magnetic, and the guest can change its moments.", "r²SCAN": 0.49, "PBEsol": 0.75, "RPBE": 0.69}, {"member": "Σ7 (321)[-111] symmetric tilt boundary", "note": "In r²SCAN, on the faces, the cell without the guest is magnetic, which may be an artefact.", "r²SCAN": 0.17, "PBEsol": 0.35, "RPBE": 0.28}, {"member": "Σ3 (111)[1-10] symmetric tilt boundary", "note": "In r²SCAN, PBEsol and RPBE, on the faces, the cell without the guest is magnetic, and the guest can change its moments. So its faces are metastable, and the value of a guest that disturbs them is unsure by up to about 0.8 eV. ", "r²SCAN": -0.02, "PBEsol": 0.06, "RPBE": 0.06}, {"member": "Σ9 (221)[1-10] symmetric tilt boundary", "note": "In r²SCAN, PBEsol and RPBE, on the faces, the cell without the guest is magnetic, and the guest can change its moments. So its faces are metastable, and the value of a guest that disturbs them is unsure by up to about 0.4 eV.", "r²SCAN": 0.15, "PBEsol": 0.36, "RPBE": 0.18}], "agreement": {"margin": 0.05, "all methods": {"on_each_member's_sign": {"agree": 5, "disagree": 0, "too_close_to_tell": 1}, "on_each_pair's_order": {"agree": 11, "disagree": 2, "too_close_to_tell": 2}}, "PBEsol against r²SCAN": {"on_each_member's_sign": {"agree": 5, "disagree": 0, "too_close_to_tell": 1}, "on_each_pair's_order": {"agree": 11, "disagree": 1, "too_close_to_tell": 3}, "mean_difference": 0.16, "mean_absolute_difference_as_percent_of_the_mean_size": 49.8, "mean_absolute_difference_in_changes_between_members_as_percent_of_their_mean_size": 41.0}, "RPBE against r²SCAN": {"on_each_member's_sign": {"agree": 5, "disagree": 0, "too_close_to_tell": 1}, "on_each_pair's_order": {"agree": 11, "disagree": 1, "too_close_to_tell": 3}, "mean_difference": 0.0667, "mean_absolute_difference_as_percent_of_the_mean_size": 31.9, "mean_absolute_difference_in_changes_between_members_as_percent_of_their_mean_size": 37.0}}}]}